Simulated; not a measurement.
{"material": "amorphous Al₇₇Si₁₇Ca₆ oxide", "family": "silicate glasses and oxynitrides", "design": {"base": "Al", "second": "Si", "second_percent": 17, "third": "Ca", "third_percent": 6, "fourth": null, "fourth_percent": 0, "nitrogen": 0}, "nominal_atomic_percent": {"Al": 30.14, "Ca": 2.35, "O": 60.86, "Si": 6.65}, "method": "One cell of this glass, which learned potentials quenched from the melt and DFT then relaxed. One cell's values scatter about the glass's. Springs kept the hot anions from pairing. So fast a quench leaves more disorder than a real glass has, and the composition may really crystallise or unmix. VASP then calculated the cells in r²SCAN+rVV10 at one k-point, without spin. A cell counts as relaxed if no force is over 0.15 eV/Å. A learned potential proposes how the ions follow a strain or a field, and directions in which it slides are pinned. That can leave one cell's modulus a fifth too high. The moduli are Voigt's averages, an upper bound. Neighbours are counted within 1.32 times the cation's usual distance to its three nearest anions, and their means are over the cations. The mean bond length averages each kind of bond's median. The formation energy is from the elements' crystals and molecules, whose runs had their own cutoff and k-meshes, with no correction. The electrons' responses are plain r²SCAN's. The spectrum is of independent electrons on a finer mesh, with the empty bands raised by HSE06's shift. Tauc's line is fitted where α is 30,000 to 200,000 per cm, and no gap is given where it ends well below the cells' lowest transitions. The index is at 633 nm, from ε∞ in a finite field, with that spectrum's dispersion.", "check_against_measurements": {"summary": "Against measurements on dense films and bulk glasses of oxides and oxynitrides, this method's mean error, and its root-mean-square error in a change, were: density 1% low and 5% (45 cases); Young's modulus 18% low and 21% (29 cases); index 1% high and 3% (34 cases); dielectric constant κ 3% low and 37% (76 cases); Tauc gap 13% low and 23% (31 cases, and 1 with no value). Over amorphous materials of all sorts, they were 1% high and 2% for 50 bond lengths, and 1% high and 13% for 53 coordination numbers. No formation energy or thermal conductivity was compared.", "properties": {"density": {"bar": "met", "least_change_taken_as_resolved": "12%"}, "Young's modulus": {"bar": "missed, with an error in a change of 21% (23% among films), against a bar of 11% and 64% for predicting no change", "least_change_taken_as_resolved": "26%"}, "refractive index": {"bar": "missed, with an error in a change of 4.1% among films, against a bar of 3.5% and 19% for predicting no change", "least_change_taken_as_resolved": "7%"}, "dielectric constant κ": {"bar": "missed, with an error in a change of 37% (45% among films), against a bar of 15% and 90% for predicting no change", "least_change_taken_as_resolved": "57%"}, "Tauc gap": {"bar": "missed, with an error in a change of 23%, against a bar of 9% and 39% for predicting no change", "least_change_taken_as_resolved": "26%"}, "mean bond length": {"bar": "missed, with an error in a change of 2.7% among films, against a bar of 2% and 22% for predicting no change", "least_change_taken_as_resolved": "4%"}, "mean coordination number": {"bar": "missed, with an error in a change of 13% (15% among films), against a bar of 10% and 69% for predicting no change", "least_change_taken_as_resolved": "17%"}}}, "atoms_in_the_cell": {"Al": 30, "Ca": 2, "O": 61, "Si": 7}, "density_g_per_cm3": 2.798, "youngs_modulus_gpa": 106.647, "mean_coordination": 4.359, "mean_bond_length_angstrom": 1.808, "formation_energy_ev_per_atom": -3.163, "static_dielectric_constant": 7.134, "refractive_index": 1.609, "tauc_gap_ev": 5.664, "bulk_modulus_gpa": 72.892, "shear_modulus_gpa": 42.45, "electronic_dielectric_constant": 2.552, "hse06_gap_between_levels_at_gamma_ev": 5.227, "failures": [], "structure_from_the_learned_potential": {"cubic_cell_side_angstrom": 10.728, "positions_angstrom": {"Al": [[8.162, 0.977, 5.713], [6.176, 6.664, 5.952], [4.805, 0.475, 8.162], [4.527, 8.076, 8.282], [6.311, 5.478, 8.858], [2.229, 5.587, 0.817], [0.301, 0.171, 0.096], [7.011, 0.1, 2.745], [1.028, 9.385, 2.275], [4.522, 8.759, 2.386], [9.413, 7.595, 9.467], [4.33, 3.707, 10.481], [9.908, 0.525, 7.841], [5.829, 9.647, 5.292], [7.986, 5.582, 0.889], [2.833, 1.521, 3.945], [3.755, 3.745, 7.915], [7.468, 2.458, 7.852], [2.987, 6.499, 6.373], [10.448, 9.856, 5.326], [5.065, 6.639, 0.39], [3.051, 9.311, 10.538], [3.958, 4.208, 4.743], [2.719, 9.053, 4.507], [1.251, 3.177, 10.251], [8.195, 3.164, 2.117], [10.413, 1.318, 3.236], [0.766, 3.713, 2.853], [8.324, 8.598, 6.773], [5.227, 1.784, 5.908]], "Ca": [[7.422, 10.02, 9.499], [9.477, 6.812, 4.049]], "O": [[1.398, 9.49, 0.44], [6.949, 0.088, 4.525], [10.584, 3.725, 9.353], [10.366, 8.265, 2.371], [8.422, 6.856, 1.946], [3.952, 5.218, 0.618], [5.126, 6.815, 9.29], [5.397, 10.506, 1.977], [7.901, 9.418, 2.315], [3.238, 1.132, 2.345], [3.873, 0.122, 10.615], [2.104, 6.636, 2.173], [4.229, 8.231, 0.683], [5.169, 0.097, 6.364], [1.503, 6.311, 10.209], [7.271, 6.53, 4.445], [4.873, 2.373, 0.709], [0.95, 9.539, 4.149], [8.962, 8.639, 0.078], [7.195, 4.677, 2.487], [6.913, 2.288, 6.078], [4.345, 2.234, 7.34], [9.804, 0.153, 9.515], [2.727, 0.328, 5.228], [4.656, 8.919, 4.21], [0.388, 5.297, 3.682], [4.245, 2.488, 4.596], [5.575, 6.907, 2.266], [4.551, 7.225, 6.675], [1.333, 4.061, 1.158], [8.586, 10.345, 6.902], [8.168, 8.087, 8.392], [7.558, 1.622, 2.233], [2.42, 6.922, 4.738], [9.601, 0.605, 4.64], [2.526, 8.883, 6.302], [3.468, 4.684, 6.383], [6.749, 8.391, 6.059], [2.801, 3.563, 9.445], [5.239, 5.312, 4.407], [5.147, 4.143, 8.959], [1.883, 6.315, 7.635], [9.072, 1.934, 7.191], [10.687, 0.195, 1.92], [2.791, 9.126, 2.704], [5.316, 9.552, 8.667], [9.117, 5.918, 10.049], [2.977, 0.202, 8.023], [6.475, 1.232, 8.647], [2.661, 4.48, 3.611], [6.794, 5.714, 7.215], [1.227, 1.544, 10.558], [2.855, 8.298, 9.049], [1.212, 2.192, 3.712], [0.568, 10.649, 6.794], [6.559, 5.665, 10.693], [9.624, 8.34, 5.633], [0.182, 8.0, 8.743], [8.694, 3.928, 0.585], [9.805, 2.975, 2.838], [7.892, 3.905, 8.821]], "Si": [[4.333, 0.925, 1.201], [8.926, 8.389, 1.658], [1.899, 5.937, 3.571], [9.173, 4.283, 9.737], [1.563, 7.222, 8.907], [2.259, 10.434, 6.716], [6.336, 5.867, 3.305]]}}, "structure_relaxed_by_dft": {"cubic_cell_side_angstrom": 10.697, "positions_angstrom": {"Al": [[8.132, 0.986, 5.711], [6.143, 6.634, 5.917], [4.774, 0.48, 8.157], [4.513, 8.052, 8.248], [6.306, 5.46, 8.823], [2.23, 5.573, 0.794], [0.296, 0.167, 0.102], [7.007, 0.084, 2.75], [1.038, 9.35, 2.264], [4.521, 8.717, 2.375], [9.372, 7.585, 9.45], [4.338, 3.692, 10.452], [9.864, 0.52, 7.832], [5.804, 9.616, 5.285], [7.979, 5.559, 0.884], [2.821, 1.513, 3.938], [3.745, 3.743, 7.89], [7.428, 2.471, 7.838], [2.959, 6.502, 6.345], [10.417, 9.829, 5.306], [5.054, 6.627, 0.373], [3.05, 9.293, 10.495], [3.945, 4.198, 4.727], [2.714, 9.02, 4.489], [1.255, 3.163, 10.218], [8.169, 3.148, 2.099], [10.367, 1.316, 3.218], [0.771, 3.701, 2.836], [8.29, 8.569, 6.765], [5.198, 1.769, 5.895]], "Ca": [[7.375, 10.003, 9.482], [9.463, 6.779, 4.067]], "O": [[1.398, 9.461, 0.429], [6.917, 0.104, 4.528], [10.564, 3.702, 9.306], [10.365, 8.208, 2.35], [8.402, 6.809, 1.969], [3.952, 5.201, 0.61], [5.093, 6.778, 9.244], [5.406, 10.46, 1.963], [7.898, 9.352, 2.397], [3.259, 1.134, 2.345], [3.88, 0.135, 10.576], [2.132, 6.63, 2.144], [4.223, 8.214, 0.664], [5.139, 0.087, 6.361], [1.487, 6.305, 10.17], [7.258, 6.509, 4.429], [4.907, 2.371, 0.715], [0.947, 9.509, 4.133], [8.886, 8.602, 0.101], [7.156, 4.647, 2.464], [6.876, 2.288, 6.074], [4.311, 2.221, 7.323], [9.758, 0.152, 9.507], [2.712, 0.325, 5.219], [4.642, 8.883, 4.202], [0.39, 5.292, 3.636], [4.231, 2.479, 4.584], [5.563, 6.904, 2.248], [4.531, 7.207, 6.646], [1.333, 4.051, 1.142], [8.539, 10.316, 6.897], [8.115, 8.049, 8.38], [7.569, 1.588, 2.209], [2.407, 6.919, 4.707], [9.564, 0.61, 4.632], [2.507, 8.847, 6.287], [3.453, 4.68, 6.363], [6.725, 8.359, 6.04], [2.803, 3.559, 9.423], [5.214, 5.32, 4.389], [5.15, 4.118, 8.929], [1.844, 6.305, 7.596], [9.032, 1.934, 7.194], [10.648, 0.18, 1.915], [2.793, 9.111, 2.685], [5.296, 9.524, 8.648], [9.116, 5.906, 10.028], [2.95, 0.194, 8.024], [6.441, 1.241, 8.635], [2.655, 4.463, 3.586], [6.764, 5.668, 7.17], [1.231, 1.534, 10.535], [2.844, 8.279, 9.011], [1.203, 2.175, 3.692], [0.55, 10.617, 6.779], [6.558, 5.678, 10.652], [9.6, 8.318, 5.638], [0.164, 8.01, 8.717], [8.667, 3.905, 0.57], [9.786, 2.972, 2.799], [7.865, 3.917, 8.792]], "Si": [[4.352, 0.922, 1.201], [8.905, 8.343, 1.681], [1.902, 5.93, 3.535], [9.16, 4.274, 9.702], [1.545, 7.22, 8.869], [2.241, 10.399, 6.705], [6.324, 5.856, 3.282]]}}, "run_times": ["melt and quench on the learned potential PET-MAD-S 1.6 (with VASP's single points, to correct its pressure), 6 runs (99 to 100 atoms): 7,233 to 8,158 s each on 4 vCPUs (AMD EPYC).", "r²SCAN+rVV10 relaxation in VASP, 6 runs (99 to 100 atoms): 176 to 675 s each on 16 vCPUs (AMD EPYC, Intel Xeon).", "r²SCAN response to a field in VASP, 4 runs (99 to 100 atoms): 868 to 955 s each on 16 vCPUs (AMD EPYC).", "r²SCAN+rVV10 force constants in VASP, 4 runs (99 to 100 atoms): 381 to 632 s each on 16 vCPUs (AMD EPYC, Intel Xeon).", "r²SCAN+rVV10 elastic constants in VASP, 6 runs (99 to 100 atoms): 723 to 1,073 s each on 16 vCPUs (AMD EPYC).", "HSE06 levels in VASP, 4 runs (99 to 100 atoms): 117 to 169 s each on 16 vCPUs (AMD EPYC, Intel Xeon).", "r²SCAN optical spectrum in VASP, 4 runs (99 to 100 atoms): 344 to 598 s each on 16 vCPUs (AMD EPYC, Intel Xeon)."]}